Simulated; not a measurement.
{"material": "amorphous Be₀.₆Ge₀.₄O₁.₂N₀.₁₃ on InAs", "family": "amorphous insulators on silicon, germanium and other cubic channels", "design": {"channel": "InAs", "host": "Be", "guest": "Ge", "share": 0.4, "nitrogen": 0.1}, "what": "one periodic stack of amorphous Be₀.₆Ge₀.₄O₁.₂N₀.₁₃ and InAs(001), with two interfaces", "formula": "Be51In48As40Ge34N12O113", "method": "A stack is periodic, with two abrupt interfaces on InAs(001), and has no native oxide, interlayer, hydrogen or fixed charge. Both of the channel's faces end in In. The insulator has just enough extra anions to take the electrons of the faces' cut bonds. The insulator was melted and quenched between the faces by the learned potential PET-MAD, with every mass set to 25 u, under restraints that keep the channel whole, its back bonds free of anions, the anions apart and the film unpolarised. Then r²SCAN relaxed it for up to about eight steps at one k-point, with the channel's inner planes held, and lined up the two sides by the potentials at their atoms. The insulator's edges are medians over 6 cells of the glass alone, which PET-MAD quenched and r²SCAN relaxed. They are from PBE0 with 1/ε∞ of exact exchange, in one snapshot of PET-MAD's zero-point and 300 K vibrations. The channel's edges are HSE06's at r²SCAN's lattice, with the valence edge raised as spin–orbit coupling raises r²SCAN's. The code is our DFT code, but for the channel's lattice and spin–orbit shift and the glass's ε∞, which are VASP's.", "check_against_measurements": {"summary": "This method failed its check, against internal photoemission from one group on 12 channels and photoemission from seven groups on silicon. Between channels, a change in the insulator's conduction edge over the channel's valence edge was 0.68 eV off (root mean square), where 0.5 was allowed and predicting no change gives 0.70. A change of insulator was 0.69 eV off for electrons, against 0.64, and 0.87 for holes, against 0.92. Without silica, both were about twice as far off as predicting no change. Against internal photoemission, the conduction edges of insulators other than silica lay 0.5 eV too low on silicon, on average, and 0.5 eV too high on germanium. Barriers for holes were 0.7 eV too high on average, and Al₂O₃'s and HfO₂'s on silicon 0.9 to 2.3 eV too high. Nine of the alloy channels weren't compared, SiGe among them. The channel's gap, which the barrier for electrons subtracts, is unchecked, as are the density, the permittivity and the bonds.", "properties": {}}, "caveats": ["The potential feels no long-range field, and it sets where the ions near the interface end up, and so the interface's dipole. Melting eight pairs again in r²SCAN moved their mean barriers by up to 0.7 eV, and the standard errors leave that out.", "A stack has a gap if r²SCAN gives it over 0.3 eV at its one k-point. The others are averaged in, and the mean is unsound if they are the majority.", "By our own rule, a cell is partly crystallised if its cations' strongest Bragg peak is over half a perfect crystal's. Glassy ones have 0.15 to 0.4 of it, and some lie between.", "The hybrid's gaps of these glasses can miss those of real films by about 2 eV either way. Silica's is 9.9 eV against a measured 8.9 (Afanas'ev and Stesmans, 2000)."], "this_stack": {"electron_barrier_ev": 2.318, "hole_barrier_ev": 3.383, "r2scan_gap_at_one_k_point_ev": 1.311}, "mean_of_all_stacks": {"electron_barrier_ev": 2.622, "hole_barrier_ev": 3.079, "percent_with_a_gap": 80.0}, "partly_crystallised": false, "strongest_bragg_peak_of_the_cations": 0.117, "mean_atom_of_the_channel_faces": {"bonds_to_insulator_anions": 2.562, "bonds_to_insulator_cations": 0.312, "bonds_along_the_face": 0.0, "share_with_under_four_bonds": 0.0}, "largest_force_left_ev_angstrom": 0.059, "quench_ps": 15.0, "structure_from_learned_potential": {"lattice_angstrom": [[12.219, 0.0, 0.0], [0.0, 12.219, 0.0], [0.0, 0.0, 32.883]], "sites_fractional": [["In", 0.9872, 0.9998, 0.4596], ["In", 0.2066, 0.2193, 0.4702], ["In", 0.9727, 0.4888, 0.4521], ["In", 0.2716, 0.7817, 0.4676], ["In", 0.5053, 0.9864, 0.4777], ["In", 0.7266, 0.2483, 0.462], ["In", 0.4929, 0.5138, 0.4641], ["In", 0.7629, 0.7703, 0.4546], ["As", 0.1265, 0.3702, 0.4191], ["As", 0.3695, 0.1179, 0.4277], ["As", 0.1245, 0.8763, 0.4189], ["As", 0.3715, 0.6406, 0.4184], ["As", 0.6081, 0.3793, 0.4179], ["As", 0.8629, 0.1278, 0.4169], ["As", 0.6146, 0.8831, 0.4181], ["As", 0.869, 0.6313, 0.4097], ["In", 0.9979, 0.2486, 0.3718], ["In", 0.2523, 0.0036, 0.3735], ["In", 0.0064, 0.7548, 0.3695], ["In", 0.2529, 0.5017, 0.3733], ["In", 0.4871, 0.2428, 0.3746], ["In", 0.7466, 0.999, 0.3706], ["In", 0.5004, 0.751, 0.3706], ["In", 0.7405, 0.4927, 0.3705], ["As", 0.125, 0.125, 0.3251], ["As", 0.375, 0.375, 0.3251], ["As", 0.125, 0.625, 0.3251], ["As", 0.375, 0.875, 0.3251], ["As", 0.625, 0.125, 0.3251], ["As", 0.875, 0.375, 0.3251], ["As", 0.625, 0.625, 0.3251], ["As", 0.875, 0.875, 0.3251], ["In", 0.0, 0.0, 0.2787], ["In", 0.25, 0.25, 0.2787], ["In", 0.0, 0.5, 0.2787], ["In", 0.25, 0.75, 0.2787], ["In", 0.5, 0.0, 0.2787], ["In", 0.75, 0.25, 0.2787], ["In", 0.5, 0.5, 0.2787], ["In", 0.75, 0.75, 0.2787], ["As", 0.125, 0.375, 0.2322], ["As", 0.375, 0.125, 0.2322], ["As", 0.125, 0.875, 0.2322], ["As", 0.375, 0.625, 0.2322], ["As", 0.625, 0.375, 0.2322], ["As", 0.875, 0.125, 0.2322], ["As", 0.625, 0.875, 0.2322], ["As", 0.875, 0.625, 0.2322], ["In", 0.0, 0.25, 0.1858], ["In", 0.25, 0.0, 0.1858], ["In", 0.0, 0.75, 0.1858], ["In", 0.25, 0.5, 0.1858], ["In", 0.5, 0.25, 0.1858], ["In", 0.75, 0.0, 0.1858], ["In", 0.5, 0.75, 0.1858], ["In", 0.75, 0.5, 0.1858], ["As", 0.125, 0.125, 0.1393], ["As", 0.375, 0.375, 0.1393], ["As", 0.125, 0.625, 0.1393], ["As", 0.375, 0.875, 0.1393], ["As", 0.625, 0.125, 0.1393], ["As", 0.875, 0.375, 0.1393], ["As", 0.625, 0.625, 0.1393], ["As", 0.875, 0.875, 0.1393], ["In", 0.0058, 0.9996, 0.0927], ["In", 0.2494, 0.2499, 0.0909], ["In", 0.0046, 0.4963, 0.0951], ["In", 0.2596, 0.7418, 0.0971], ["In", 0.5034, 0.9978, 0.0912], ["In", 0.7601, 0.2368, 0.092], ["In", 0.5087, 0.4899, 0.0939], ["In", 0.745, 0.756, 0.0947], ["As", 0.14, 0.3979, 0.046], ["As", 0.3744, 0.1212, 0.0435], ["As", 0.1486, 0.8751, 0.0537], ["As", 0.3993, 0.6341, 0.0511], ["As", 0.6333, 0.3654, 0.0454], ["As", 0.8887, 0.1233, 0.042], ["As", 0.6563, 0.8986, 0.0458], ["As", 0.8672, 0.618, 0.0523], ["In", 0.9839, 0.2931, 0.0055], ["In", 0.2743, 0.9714, 0.9931], ["In", 0.0082, 0.745, 0.0199], ["In", 0.2718, 0.5431, 0.9992], ["In", 0.5136, 0.2432, 0.9984], ["In", 0.7996, 0.0038, 0.9791], ["In", 0.5405, 0.7553, 0.008], ["In", 0.7517, 0.5003, 0.0012], ["Be", 0.6392, 0.0844, 0.529], ["Ge", 0.2001, 0.0451, 0.7427], ["Be", 0.7967, 0.5226, 0.5965], ["N", 0.8308, 0.2594, 0.6176], ["O", 0.3211, 0.2999, 0.6963], ["O", 0.1172, 0.9798, 0.7056], ["O", 0.0873, 0.5477, 0.5696], ["Be", 0.343, 0.3478, 0.7826], ["O", 0.5946, 0.9554, 0.606], ["O", 0.8391, 0.8259, 0.8891], ["Ge", 0.2415, 0.8349, 0.6388], ["O", 0.3791, 0.7141, 0.8847], ["O", 0.1701, 0.8587, 0.9593], ["Be", 0.6889, 0.8191, 0.7407], ["O", 0.3462, 0.4432, 0.4849], ["Be", 0.8552, 0.7783, 0.6918], ["O", 0.6923, 0.3327, 0.6927], ["Ge", 0.9907, 0.559, 0.7997], ["O", 0.3227, 0.8442, 0.5938], ["O", 0.8625, 0.3672, 0.4672], ["Be", 0.0779, 0.0548, 0.5388], ["Be", 0.9891, 0.48, 0.5448], ["Be", 0.847, 0.7409, 0.8485], ["O", 0.2976, 0.6824, 0.9587], ["O", 0.8179, 0.4806, 0.6406], ["Ge", 0.1085, 0.5615, 0.9301], ["O", 0.5386, 0.1197, 0.729], ["O", 0.8189, 0.2891, 0.774], ["Be", 0.643, 0.0666, 0.6093], ["N", 0.373, 0.8867, 0.5019], ["Be", 0.4263, 0.4191, 0.9228], ["O", 0.7492, 0.6346, 0.585], ["Ge", 0.1544, 0.1555, 0.9325], ["O", 0.651, 0.1577, 0.8813], ["Be", 0.1547, 0.8783, 0.8718], ["O", 0.409, 0.4106, 0.8731], ["Ge", 0.5305, 0.9742, 0.9453], ["Ge", 0.6445, 0.6555, 0.5445], ["O", 0.8185, 0.7937, 0.7358], ["O", 0.6636, 0.1438, 0.572], ["Be", 0.9021, 0.3279, 0.508], ["O", 0.8338, 0.4934, 0.8993], ["O", 0.8946, 0.4674, 0.823], ["O", 0.1784, 0.7303, 0.7486], ["O", 0.4692, 0.9125, 0.7485], ["Be", 0.978, 0.458, 0.714], ["Be", 0.9237, 0.9341, 0.8914], ["Be", 0.7704, 0.7485, 0.6096], ["O", 0.8691, 0.2357, 0.894], ["Be", 0.8444, 0.554, 0.8576], ["Ge", 0.7353, 0.2216, 0.918], ["Be", 0.4138, 0.9315, 0.7063], ["O", 0.6156, 0.9626, 0.5277], ["O", 0.3497, 0.8407, 0.6787], ["Ge", 0.7549, 0.2271, 0.6628], ["Ge", 0.3103, 0.9248, 0.5482], ["O", 0.5253, 0.6018, 0.8386], ["O", 0.8211, 0.044, 0.7788], ["O", 0.5171, 0.9717, 0.6788], ["O", 0.6153, 0.1408, 0.489], ["O", 0.0137, 0.4338, 0.764], ["Be", 0.8129, 0.3136, 0.7294], ["Ge", 0.9325, 0.3394, 0.797], ["N", 0.1191, 0.9116, 0.6285], ["O", 0.1354, 0.794, 0.8348], ["O", 0.4236, 0.3082, 0.9469], ["Be", 0.6359, 0.6445, 0.8771], ["O", 0.7625, 0.7256, 0.5155], ["Ge", 0.0594, 0.8926, 0.5785], ["O", 0.6226, 0.7896, 0.7875], ["O", 0.5649, 0.7654, 0.5624], ["Be", 0.5061, 0.8441, 0.7844], ["Be", 0.567, 0.9781, 0.7283], ["O", 0.9695, 0.6644, 0.763], ["O", 0.4669, 0.3565, 0.5481], ["N", 0.7439, 0.6429, 0.8438], ["Be", 0.2293, 0.5448, 0.7991], ["O", 0.6691, 0.3892, 0.5831], ["O", 0.1103, 0.0548, 0.9702], ["Be", 0.1157, 0.4848, 0.6649], ["Ge", 0.5325, 0.101, 0.8616], ["Ge", 0.3245, 0.2894, 0.8648], ["Be", 0.6199, 0.8858, 0.5662], ["O", 0.4392, 0.5391, 0.9388], ["O", 0.7825, 0.7462, 0.6558], ["Be", 0.0925, 0.3068, 0.5525], ["O", 0.8088, 0.2574, 0.5268], ["O", 0.2685, 0.4609, 0.7648], ["Ge", 0.5298, 0.433, 0.5876], ["Ge", 0.0643, 0.6906, 0.7186], ["O", 0.0157, 0.3639, 0.5235], ["O", 0.5028, 0.1156, 0.9539], ["O", 0.8756, 0.8848, 0.4886], ["O", 0.2923, 0.0982, 0.9358], ["O", 0.9164, 0.0088, 0.9316], ["O", 0.3241, 0.0573, 0.7139], ["Be", 0.5794, 0.6286, 0.7214], ["O", 0.6115, 0.5807, 0.5011], ["O", 0.8581, 0.2094, 0.6994], ["O", 0.6854, 0.9483, 0.7309], ["O", 0.2743, 0.9305, 0.8766], ["Be", 0.5543, 0.0968, 0.6783], ["O", 0.3028, 0.5004, 0.5714], ["Be", 0.4695, 0.4813, 0.8373], ["O", 0.6895, 0.9525, 0.8515], ["O", 0.8954, 0.4565, 0.5772], ["Be", 0.9029, 0.7926, 0.7705], ["O", 0.9089, 0.0246, 0.8541], ["O", 0.9903, 0.7903, 0.6921], ["N", 0.9884, 0.7687, 0.5603], ["N", 0.23, 0.2854, 0.535], ["O", 0.4384, 0.8916, 0.9742], ["Be", 0.373, 0.6448, 0.9255], ["Ge", 0.9323, 0.3749, 0.6217], ["O", 0.1267, 0.1237, 0.577], ["Ge", 0.0395, 0.9349, 0.9504], ["Be", 0.1871, 0.7367, 0.9525], ["O", 0.1636, 0.9333, 0.5416], ["O", 0.0974, 0.6452, 0.9747], ["Be", 0.1904, 0.5144, 0.592], ["O", 0.5423, 0.0904, 0.8101], ["Be", 0.4162, 0.6793, 0.8368], ["O", 0.3345, 0.6151, 0.8071], ["Be", 0.089, 0.0082, 0.6599], ["Ge", 0.6452, 0.6518, 0.8034], ["O", 0.186, 0.6948, 0.5115], ["O", 0.4101, 0.2368, 0.7663], ["O", 0.9718, 0.9916, 0.5577], ["Be", 0.5115, 0.1558, 0.7743], ["Be", 0.8003, 0.9937, 0.7368], ["Ge", 0.7424, 0.2656, 0.5728], ["Ge", 0.2627, 0.173, 0.5708], ["O", 0.101, 0.2708, 0.9579], ["Ge", 0.139, 0.8345, 0.7838], ["N", 0.4726, 0.9759, 0.8919], ["O", 0.9536, 0.6518, 0.8464], ["O", 0.4306, 0.8086, 0.8217], ["Be", 0.0001, 0.9172, 0.7179], ["O", 0.6392, 0.5687, 0.6811], ["Ge", 0.398, 0.1862, 0.7158], ["Be", 0.059, 0.1775, 0.6134], ["O", 0.2182, 0.4715, 0.9439], ["Be", 0.9357, 0.1094, 0.6878], ["O", 0.0134, 0.4015, 0.6661], ["N", 0.4315, 0.6168, 0.7194], ["O", 0.2583, 0.2983, 0.8172], ["O", 0.1235, 0.572, 0.8209], ["Be", 0.4089, 0.1854, 0.9302], ["N", 0.4008, 0.1669, 0.8771], ["O", 0.0257, 0.1159, 0.6526], ["O", 0.546, 0.5748, 0.581], ["O", 0.087, 0.1163, 0.8878], ["Ge", 0.3333, 0.4004, 0.5341], ["O", 0.8558, 0.8284, 0.8129], ["O", 0.046, 0.2985, 0.5977], ["Be", 0.509, 0.6906, 0.6066], ["Ge", 0.7395, 0.4741, 0.6851], ["Ge", 0.8575, 0.8257, 0.5379], ["O", 0.6657, 0.119, 0.6531], ["O", 0.6295, 0.5478, 0.9069], ["N", 0.0215, 0.2484, 0.8243], ["O", 0.1349, 0.6687, 0.8978], ["O", 0.6194, 0.7458, 0.7131], ["Ge", 0.9641, 0.161, 0.8641], ["O", 0.5994, 0.7625, 0.891], ["O", 0.8844, 0.4097, 0.9732], ["Ge", 0.3935, 0.5416, 0.7631], ["Ge", 0.3807, 0.2982, 0.6472], ["Be", 0.5631, 0.5685, 0.9446], ["O", 0.7732, 0.8524, 0.58], ["Ge", 0.6988, 0.8637, 0.8954], ["O", 0.2147, 0.4936, 0.6373], ["Be", 0.6565, 0.7197, 0.6701], ["Ge", 0.0668, 0.6609, 0.5345], ["O", 0.2176, 0.2881, 0.9003], ["O", 0.8478, 0.4447, 0.7191], ["O", 0.6131, 0.5685, 0.7626], ["Ge", 0.8067, 0.9647, 0.8202], ["O", 0.9724, 0.5731, 0.5093], ["O", 0.0113, 0.8746, 0.7641], ["O", 0.9044, 0.9988, 0.7063], ["Ge", 0.4025, 0.8537, 0.8712], ["Ge", 0.3569, 0.6856, 0.6802], ["N", 0.4437, 0.4209, 0.6319], ["O", 0.566, 0.7633, 0.6396], ["O", 0.619, 0.6118, 0.9834], ["O", 0.3947, 0.6392, 0.6308], ["O", 0.681, 0.351, 0.925], ["O", 0.0656, 0.5575, 0.7005], ["O", 0.2108, 0.7067, 0.6643], ["Be", 0.3388, 0.0429, 0.8932], ["Be", 0.3455, 0.5164, 0.6224], ["Be", 0.556, 0.8904, 0.6432], ["O", 0.2814, 0.2311, 0.6181], ["O", 0.0845, 0.1079, 0.4953], ["O", 0.2259, 0.9469, 0.7806], ["Be", 0.715, 0.4597, 0.9074], ["Be", 0.146, 0.2326, 0.8026], ["O", 0.9463, 0.8675, 0.9839], ["O", 0.3498, 0.0653, 0.559], ["O", 0.4647, 0.1855, 0.6642], ["O", 0.4492, 0.4314, 0.7943], ["O", 0.05, 0.8939, 0.8969], ["Be", 0.147, 0.366, 0.9292], ["N", 0.6703, 0.9287, 0.9441], ["Be", 0.9118, 0.4348, 0.9276], ["O", 0.7375, 0.1629, 0.9656], ["O", 0.0368, 0.4444, 0.9153], ["O", 0.1586, 0.1659, 0.7632], ["Be", 0.086, 0.6755, 0.8531]]}, "structure_after_r2scan": {"lattice_angstrom": [[12.219, 0.0, 0.0], [0.0, 12.219, 0.0], [0.0, 0.0, 32.883]], "sites_fractional": [["In", 0.9822, 0.9932, 0.4604], ["In", 0.2004, 0.2156, 0.4685], ["In", 0.967, 0.4831, 0.4506], ["In", 0.2673, 0.7722, 0.466], ["In", 0.4965, 0.9829, 0.4745], ["In", 0.7245, 0.2405, 0.4608], ["In", 0.4895, 0.5052, 0.4633], ["In", 0.7561, 0.7669, 0.4539], ["As", 0.124, 0.3685, 0.4184], ["As", 0.3649, 0.1172, 0.4269], ["As", 0.1211, 0.8725, 0.4193], ["As", 0.3719, 0.6353, 0.4178], ["As", 0.6065, 0.3737, 0.4174], ["As", 0.863, 0.1231, 0.4165], ["As", 0.6115, 0.8813, 0.4167], ["As", 0.865, 0.6296, 0.4096], ["In", 0.9963, 0.2465, 0.3717], ["In", 0.2489, 0.0002, 0.3736], ["In", 0.0035, 0.7523, 0.3696], ["In", 0.2514, 0.4997, 0.373], ["In", 0.4849, 0.2401, 0.374], ["In", 0.7455, 0.9965, 0.3702], ["In", 0.4985, 0.7484, 0.3701], ["In", 0.7379, 0.4903, 0.3705], ["As", 0.125, 0.125, 0.3251], ["As", 0.375, 0.375, 0.3251], ["As", 0.125, 0.625, 0.3251], ["As", 0.375, 0.875, 0.3251], ["As", 0.625, 0.125, 0.3251], ["As", 0.875, 0.375, 0.3251], ["As", 0.625, 0.625, 0.3251], ["As", 0.875, 0.875, 0.3251], ["In", 0.0, 0.0, 0.2787], ["In", 0.25, 0.25, 0.2787], ["In", 0.0, 0.5, 0.2787], ["In", 0.25, 0.75, 0.2787], ["In", 0.5, 0.0, 0.2787], ["In", 0.75, 0.25, 0.2787], ["In", 0.5, 0.5, 0.2787], ["In", 0.75, 0.75, 0.2787], ["As", 0.125, 0.375, 0.2322], ["As", 0.375, 0.125, 0.2322], ["As", 0.125, 0.875, 0.2322], ["As", 0.375, 0.625, 0.2322], ["As", 0.625, 0.375, 0.2322], ["As", 0.875, 0.125, 0.2322], ["As", 0.625, 0.875, 0.2322], ["As", 0.875, 0.625, 0.2322], ["In", 0.0, 0.25, 0.1858], ["In", 0.25, 0.0, 0.1858], ["In", 0.0, 0.75, 0.1858], ["In", 0.25, 0.5, 0.1858], ["In", 0.5, 0.25, 0.1858], ["In", 0.75, 0.0, 0.1858], ["In", 0.5, 0.75, 0.1858], ["In", 0.75, 0.5, 0.1858], ["As", 0.125, 0.125, 0.1393], ["As", 0.375, 0.375, 0.1393], ["As", 0.125, 0.625, 0.1393], ["As", 0.375, 0.875, 0.1393], ["As", 0.625, 0.125, 0.1393], ["As", 0.875, 0.375, 0.1393], ["As", 0.625, 0.625, 0.1393], ["As", 0.875, 0.875, 0.1393], ["In", 0.0014, 0.0036, 0.0921], ["In", 0.2552, 0.2431, 0.0889], ["In", 0.0094, 0.4922, 0.0948], ["In", 0.2585, 0.7426, 0.0967], ["In", 0.4976, 0.0042, 0.0894], ["In", 0.7575, 0.2388, 0.0912], ["In", 0.5067, 0.4902, 0.0934], ["In", 0.7439, 0.7578, 0.0948], ["As", 0.1425, 0.394, 0.0441], ["As", 0.385, 0.1302, 0.0383], ["As", 0.1447, 0.8766, 0.0542], ["As", 0.3989, 0.6345, 0.0503], ["As", 0.6279, 0.3625, 0.0433], ["As", 0.8809, 0.1231, 0.04], ["As", 0.6543, 0.8989, 0.0453], ["As", 0.8673, 0.6172, 0.0543], ["In", 0.9769, 0.2965, 0.0057], ["In", 0.2684, 0.9791, 0.9954], ["In", 0.0047, 0.7445, 0.0212], ["In", 0.285, 0.5304, 0.9971], ["In", 0.5655, 0.2467, 0.9797], ["In", 0.7909, 0.9875, 0.9795], ["In", 0.5354, 0.7582, 0.0066], ["In", 0.746, 0.5075, 0.0043], ["Be", 0.6371, 0.0682, 0.5264], ["Ge", 0.1915, 0.0328, 0.7398], ["Be", 0.8021, 0.5189, 0.5955], ["N", 0.8271, 0.2439, 0.6154], ["O", 0.3124, 0.2856, 0.6935], ["O", 0.1067, 0.9662, 0.7035], ["O", 0.0843, 0.5386, 0.568], ["Be", 0.3372, 0.3365, 0.7811], ["O", 0.5814, 0.9403, 0.6031], ["O", 0.8323, 0.8046, 0.888], ["Ge", 0.2345, 0.8227, 0.6355], ["O", 0.3695, 0.7068, 0.884], ["O", 0.1678, 0.864, 0.9607], ["Be", 0.68, 0.8041, 0.7389], ["O", 0.3399, 0.4365, 0.4824], ["Be", 0.8476, 0.7638, 0.6905], ["O", 0.6829, 0.317, 0.6888], ["Ge", 0.9836, 0.5416, 0.7967], ["O", 0.3174, 0.8351, 0.591], ["O", 0.8582, 0.3617, 0.4664], ["Be", 0.0761, 0.0478, 0.5369], ["Be", 0.9869, 0.4709, 0.5431], ["Be", 0.8396, 0.7188, 0.8466], ["O", 0.2912, 0.6796, 0.9598], ["O", 0.8103, 0.4667, 0.6381], ["Ge", 0.1058, 0.5653, 0.9293], ["O", 0.5299, 0.1029, 0.7272], ["O", 0.8076, 0.2735, 0.7714], ["Be", 0.639, 0.0476, 0.6067], ["N", 0.3701, 0.8773, 0.4993], ["Be", 0.415, 0.4135, 0.9215], ["O", 0.7493, 0.6265, 0.5833], ["Ge", 0.1411, 0.1535, 0.9313], ["O", 0.6382, 0.1423, 0.8754], ["Be", 0.1419, 0.8612, 0.8712], ["O", 0.3916, 0.4049, 0.8732], ["Ge", 0.522, 0.9648, 0.9428], ["Ge", 0.6425, 0.6432, 0.5433], ["O", 0.809, 0.7785, 0.7343], ["O", 0.6664, 0.1218, 0.5694], ["Be", 0.9004, 0.3183, 0.5061], ["O", 0.8197, 0.4682, 0.8961], ["O", 0.8874, 0.4485, 0.8198], ["O", 0.1686, 0.7182, 0.746], ["O", 0.4591, 0.896, 0.7458], ["Be", 0.9704, 0.4416, 0.7111], ["Be", 0.9157, 0.9137, 0.8911], ["Be", 0.7701, 0.7399, 0.6084], ["O", 0.8566, 0.2126, 0.8879], ["Be", 0.8309, 0.5277, 0.8542], ["Ge", 0.7277, 0.1973, 0.9116], ["Be", 0.406, 0.9141, 0.7033], ["O", 0.6031, 0.9489, 0.5249], ["O", 0.341, 0.8261, 0.6756], ["Ge", 0.7476, 0.2117, 0.6597], ["Ge", 0.3061, 0.9158, 0.5452], ["O", 0.5151, 0.5893, 0.8407], ["O", 0.8135, 0.0236, 0.7777], ["O", 0.5093, 0.9567, 0.6763], ["O", 0.6153, 0.1294, 0.4873], ["O", 0.005, 0.4145, 0.7607], ["Be", 0.8048, 0.2969, 0.7267], ["Ge", 0.9237, 0.3209, 0.7939], ["N", 0.1138, 0.9012, 0.6256], ["O", 0.1231, 0.7825, 0.8322], ["O", 0.4233, 0.3027, 0.9443], ["Be", 0.6263, 0.6221, 0.877], ["O", 0.755, 0.7204, 0.5147], ["Ge", 0.0558, 0.8841, 0.5753], ["O", 0.6108, 0.7743, 0.7866], ["O", 0.5568, 0.7498, 0.5608], ["Be", 0.4945, 0.8318, 0.7829], ["Be", 0.5574, 0.9636, 0.7265], ["O", 0.9588, 0.6468, 0.7599], ["O", 0.4615, 0.3476, 0.5442], ["N", 0.7326, 0.6195, 0.8413], ["Be", 0.2285, 0.5333, 0.7934], ["O", 0.6601, 0.3637, 0.5807], ["O", 0.0935, 0.0564, 0.9693], ["Be", 0.1111, 0.4697, 0.6629], ["Ge", 0.513, 0.0887, 0.8593], ["Ge", 0.3103, 0.282, 0.8638], ["Be", 0.5914, 0.8744, 0.5623], ["O", 0.4278, 0.5339, 0.9396], ["O", 0.7749, 0.7314, 0.6548], ["Be", 0.0894, 0.2966, 0.5505], ["O", 0.8095, 0.2442, 0.5248], ["O", 0.2742, 0.4483, 0.7615], ["Ge", 0.5262, 0.4173, 0.5849], ["Ge", 0.055, 0.6753, 0.7166], ["O", 0.0136, 0.3554, 0.5218], ["O", 0.4946, 0.1069, 0.9502], ["O", 0.8687, 0.8784, 0.4878], ["O", 0.2795, 0.0946, 0.9356], ["O", 0.9026, 0.9942, 0.9296], ["O", 0.3149, 0.0437, 0.7108], ["Be", 0.5598, 0.6176, 0.7176], ["O", 0.6118, 0.5673, 0.5001], ["O", 0.8489, 0.1933, 0.6971], ["O", 0.6757, 0.9328, 0.7296], ["O", 0.2586, 0.9213, 0.8751], ["Be", 0.5466, 0.0821, 0.676], ["O", 0.2985, 0.4907, 0.5693], ["Be", 0.4557, 0.4686, 0.838], ["O", 0.6837, 0.9321, 0.8506], ["O", 0.8939, 0.4473, 0.5758], ["Be", 0.8939, 0.7749, 0.7686], ["O", 0.9063, 0.0013, 0.8517], ["O", 0.9813, 0.7753, 0.69], ["N", 0.9883, 0.7602, 0.5563], ["N", 0.2254, 0.2765, 0.5336], ["O", 0.4333, 0.8871, 0.9741], ["Be", 0.3616, 0.6415, 0.9251], ["Ge", 0.9274, 0.3599, 0.6191], ["O", 0.1256, 0.1113, 0.5757], ["Ge", 0.0319, 0.9317, 0.9503], ["Be", 0.1854, 0.742, 0.9606], ["O", 0.1602, 0.9243, 0.5383], ["O", 0.0862, 0.6571, 0.9708], ["Be", 0.1865, 0.5052, 0.5903], ["O", 0.5217, 0.0692, 0.8082], ["Be", 0.4058, 0.6685, 0.8365], ["O", 0.3338, 0.6021, 0.8046], ["Be", 0.0816, 0.9949, 0.6576], ["Ge", 0.627, 0.6381, 0.8038], ["O", 0.1865, 0.6792, 0.5093], ["O", 0.4019, 0.2234, 0.7638], ["O", 0.97, 0.985, 0.5547], ["Be", 0.499, 0.1385, 0.7722], ["Be", 0.7916, 0.9772, 0.735], ["Ge", 0.7403, 0.2468, 0.5702], ["Ge", 0.26, 0.163, 0.5684], ["O", 0.0849, 0.2695, 0.9557], ["Ge", 0.1289, 0.8225, 0.7813], ["N", 0.4575, 0.9653, 0.8904], ["O", 0.9466, 0.6321, 0.8429], ["O", 0.4195, 0.7978, 0.8205], ["Be", 0.9905, 0.9024, 0.7158], ["O", 0.631, 0.5526, 0.681], ["Ge", 0.3892, 0.1724, 0.7134], ["Be", 0.0546, 0.1638, 0.6113], ["O", 0.2095, 0.4685, 0.944], ["Be", 0.9269, 0.0937, 0.6852], ["O", 0.0072, 0.3871, 0.6638], ["N", 0.418, 0.6025, 0.715], ["O", 0.2484, 0.2868, 0.8153], ["O", 0.1192, 0.5588, 0.8143], ["Be", 0.3976, 0.1793, 0.9301], ["N", 0.3859, 0.1588, 0.8763], ["O", 0.0174, 0.1018, 0.6502], ["O", 0.5483, 0.559, 0.5803], ["O", 0.0792, 0.1045, 0.8865], ["Ge", 0.3273, 0.3918, 0.5315], ["O", 0.8464, 0.8067, 0.8113], ["O", 0.0409, 0.2844, 0.5953], ["Be", 0.5036, 0.6741, 0.6048], ["Ge", 0.7312, 0.4578, 0.682], ["Ge", 0.8544, 0.8159, 0.5369], ["O", 0.6591, 0.102, 0.6504], ["O", 0.6187, 0.5258, 0.9082], ["N", 0.0128, 0.2288, 0.8206], ["O", 0.1371, 0.6508, 0.8903], ["O", 0.6116, 0.73, 0.7116], ["Ge", 0.9581, 0.1395, 0.86], ["O", 0.5976, 0.7398, 0.8924], ["O", 0.871, 0.4114, 0.9734], ["Ge", 0.4049, 0.5286, 0.7624], ["Ge", 0.3756, 0.2861, 0.6453], ["Be", 0.5539, 0.5626, 0.945], ["O", 0.7836, 0.8441, 0.5815], ["Ge", 0.6926, 0.8446, 0.8949], ["O", 0.2103, 0.4791, 0.6353], ["Be", 0.65, 0.7058, 0.6685], ["Ge", 0.0654, 0.6509, 0.5321], ["O", 0.2032, 0.2844, 0.8995], ["O", 0.8392, 0.4278, 0.7162], ["O", 0.5678, 0.5616, 0.7629], ["Ge", 0.7998, 0.9433, 0.819], ["O", 0.9689, 0.5636, 0.5079], ["O", 0.0002, 0.8596, 0.762], ["O", 0.8942, 0.9832, 0.7039], ["Ge", 0.3854, 0.8463, 0.8691], ["Ge", 0.3451, 0.6694, 0.6762], ["N", 0.4389, 0.4069, 0.6288], ["O", 0.5593, 0.7482, 0.638], ["O", 0.6118, 0.6119, 0.9822], ["O", 0.3881, 0.6258, 0.6269], ["O", 0.667, 0.3241, 0.9239], ["O", 0.059, 0.5425, 0.6983], ["O", 0.2018, 0.6932, 0.6597], ["Be", 0.3224, 0.0354, 0.8933], ["Be", 0.3417, 0.5025, 0.6191], ["Be", 0.5465, 0.8748, 0.6409], ["O", 0.2779, 0.216, 0.6165], ["O", 0.081, 0.1039, 0.4943], ["O", 0.2149, 0.9356, 0.7783], ["Be", 0.7028, 0.4365, 0.9078], ["Be", 0.1394, 0.2198, 0.7997], ["O", 0.9407, 0.8678, 0.986], ["O", 0.347, 0.0562, 0.5554], ["O", 0.4595, 0.1731, 0.6626], ["O", 0.4436, 0.4121, 0.7965], ["O", 0.0414, 0.8775, 0.8983], ["Be", 0.1336, 0.366, 0.9286], ["N", 0.6611, 0.9161, 0.9421], ["Be", 0.9027, 0.4361, 0.9284], ["O", 0.7191, 0.1471, 0.9614], ["O", 0.0261, 0.4495, 0.9172], ["O", 0.1537, 0.155, 0.76], ["Be", 0.0808, 0.658, 0.8485]]}, "definitions": "The barrier for holes is the channel's valence edge less the insulator's, and that for electrons is the insulator's conduction edge less the channel's. By our own rule, the glass's valence edge passes over one filled level for every 20 anions, which in oxides usually puts it 0.2 to 0.7 eV under the highest, and with nitrogen can put it further. Its conduction edge passes over up to as many empty levels that are spread over fewer than ten atoms.", "run_times": ["r²SCAN and HSE06 on the channel's crystal in our DFT code (8 atoms): 52 s on 16 vCPUs (AMD EPYC).", "melt, quench and vibrations of the glass with PET-MAD, 6 runs (133 atoms): 1,301 to 3,089 s each on 4 vCPUs (AMD EPYC, Intel Xeon).", "r²SCAN relaxation of the glass in our DFT code, 6 runs (133 atoms): 210 to 521 s each on 16 vCPUs (AMD EPYC, Intel Xeon).", "levels of the glass in our DFT code, once with HSE06 and twice with dielectric-dependent PBE0, 6 runs (133 atoms): 269 to 486 s each on 16 vCPUs (AMD EPYC, Intel Xeon).", "melt and quench of the insulator on the channel with PET-MAD, 10 runs (298 atoms): 1,606 to 2,785 s each on 16 vCPUs (AMD EPYC).", "r²SCAN relaxation of the stack in our DFT code, 10 runs (298 atoms): 265 to 815 s each on 16 vCPUs (AMD EPYC, Intel Xeon)."]}